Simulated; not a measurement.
{"formula": "Co5InGa4", "space_group": "P4/mmm", "property": "magnetic ground state among collinear orders", "method": {"name": "r²SCAN", "program": "dft", "known_error": "On metals of V to Ni other than oxides and halides in our tests, it told rightly whether a magnet has a net moment or is an antiferromagnet in 82 of 96, made strong magnets' net moments 14% too large on average, and gave moments to 13 of 22 that have no magnetic order. Its competing phases and elements may have used any of our builds. Put on one zero, their energies agreed within 0.13 meV per atom in nine of ten, but about one magnetic run in fifty ended in another state."}, "notes": ["The moments are spins alone, and a site's is that within a sphere whose radius is about 0.4 of its atom's shortest bond.", "A label such as Co1 counts that element's sites, in the structure's order.", "r²SCAN puts the magnetic metals Cr, Fe and Co too low in energy beside many of their compounds, so one that has been made can seem unstable, most of all where that element is among its competing phases.", "Plain r²SCAN's moments in the antiferromagnetic metals that we tested were about right where the measured ones are large, but 1 to 2 μB too high where those are about 2 μB or less. Plain r²SCAN also gives moments, small or large, to many metals that have no magnetic order."], "caution": "Some of these results are doubtful; see the notes after them.", "structure": {"cell": {"a": 2.904, "c": 14.683}, "sites": [["Co", "1a", 0, 0, 0], ["Co", "2g", 0, 0, 0.1897], ["Co", "2g", 0, 0, 0.3793], ["In", "1d", 0.5, 0.5, 0.5], ["Ga", "2h", 0.5, 0.5, 0.0958], ["Ga", "2h", 0.5, 0.5, 0.2877]], "relaxed_in": "r²SCAN", "starting_structure": "a calculated one from the Alexandria database"}, "values": {"magnetic_order": "antiferromagnetic", "kind_of_order_is_decided_in_this_method": true, "net_moment_μB_per_formula_unit": 0.0, "site_moments_μB": {"Co1": [0.83, -0.83], "Co2": [0.77, -0.77], "Co3": [1.02, -1.02]}, "list_of_orders": [{"order": "the ground state's order (spins opposed in all of the Co2–Co3 pairs at 2.76 Å, all of the Co1–Co2 pairs at 2.77 Å, half of the Co1–Co1 pairs at 2.91 Å and none of the Co3–Co3 pairs at 3.50 Å)", "energy_meV_per_magnetic_atom": -14.3}, {"order": "spins opposed in none of the Co2–Co3 pairs at 2.76 Å, all of the Co1–Co2 pairs at 2.77 Å, half of the Co1–Co1 pairs at 2.91 Å and none of the Co3–Co3 pairs at 3.50 Å", "energy_meV_per_magnetic_atom": -12.0}, {"order": "spins opposed in all of the Co2–Co3 pairs at 2.76 Å, all of the Co1–Co2 pairs at 2.77 Å, none of the Co1–Co1 pairs at 2.91 Å and none of the Co3–Co3 pairs at 3.50 Å", "energy_meV_per_magnetic_atom": -11.8}, {"order": "spins opposed in none of the Co2–Co3 pairs at 2.76 Å, all of the Co1–Co2 pairs at 2.77 Å, none of the Co1–Co1 pairs at 2.91 Å and none of the Co3–Co3 pairs at 3.50 Å", "energy_meV_per_magnetic_atom": 0}]}, "ground_state": {"method": "r²SCAN", "program": "dft", "energy_above_hull_meV_per_atom": 50}, "notes_on_the_results": {"notes": ["By their coarse meshes of k-points, the list's energies can be several meV off.", "Spins are opposed in all of the Co2–Co3 pairs at 2.78 Å and in all of the Co1–Co2 pairs at 2.79 Å.", "This is the lowest state found from 30 collinear starts. The list's distances and energies, per Co, are from rougher runs with fewer k-points, on the structure relaxed from parallel spins. With the two compared states relaxed and with the full k-points, this state lies 20 meV per Co below the state that parallel spins led to. Some spins of a parallel start turned over by themselves, so there is no relaxed parallel state to compare with. The list leaves out further states, from −7.3 up.", "In its magnetic order, a distortion strains the crystal by up to 1.7%, which is averaged out in the structure that is given."]}}